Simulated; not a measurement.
{"formula": "ZnGeN2", "space_group": "Pna2_1", "property": "relaxed structure and ground state", "method": {"name": "LDA", "program": "dft", "in_general": "The crystal is relaxed with density functional theory in a plane-wave PAW code, using LDA, the local density approximation, with spin. DFT starts from a learned potential's guess (PET-MAD or PET-OMat) where that lies near the starting structure, and from the starting structure too where the guess goes far. A few collinear magnetic orders are tried wherever a moment survives, and the relaxation keeps the starting symmetry unless such an order lowers it. All this is at 0 K, for perfectly ordered crystals, without zero-point energy, spin–orbit coupling, a Hubbard U or long-range dispersion forces.", "caveats": ["Its PAW files were made for PBE, and in tests two programs' LDA formation energies typically differed by 0.01 eV per atom, and by 0.02 in oxides."]}, "values": {"volume_Å3_per_atom": 10.99, "density_g_per_cm3": 6.27, "formation_energy_eV_per_atom": -0.477, "band_gap_eV": 2.06, "least_direct_gap_eV": 2.06, "magnetic_order": "none"}, "structure": {"cell": {"a": 5.395, "b": 6.34, "c": 5.139}, "sites": [["Zn", "4a", 0.0839, 0.1247, 0], ["Ge", "4a", 0.0778, 0.6254, 0.0001], ["N", "4a", 0.068, 0.6118, 0.3603], ["N", "4a", 0.0961, 0.1385, 0.39]], "relaxed_in": "LDA", "starting_structure": "a measured one from the Crystallography Open Database", "before_relaxation": {"space_group": "Pna2_1", "cell": {"a": 5.454, "b": 6.441, "c": 5.194}, "sites": [["Zn", "4a", 0.083, 0.12, 0], ["Ge", "4a", 0.083, 0.625, 0], ["N", "4a", 0.07, 0.615, 0.365], ["N", "4a", 0.095, 0.14, 0.385]]}}, "measured": ["Measured at an unlisted temperature: a = 5.454 Å, b = 6.441 Å and c = 5.194 Å (Wintenberger et al., Materials Research Bulletin 8, 1049, 1973; COD 1528213). The relaxed volume is 3.7% smaller. In the measured cell, the relaxed fractional coordinates put every atom within 0.04 Å of its measured place."], "notes_on_the_results": {"notes": ["Relaxed ZnGeN₂: space group Pna2_1, 16 atoms in the primitive cell, 10.99 Å³ per atom, 6.27 g/cm³", "Neighbours: Zn has 4 N (1 at 1.99 and 3 at 2.01 Å) [ZnN₄ tetrahedron, angles 107 to 113°]. Ge has 4 N (1 at 1.84 and 3 at 1.85 Å) [GeN₄ tetrahedron]. N1 has 2 Ge at 1.84 and 1.85 Å and 2 Zn at 1.99 and 2.01 Å. N2 has 2 Ge at 1.85 Å and 2 Zn at 2.01 Å. The shortest Zn–Ge distance is 3.10 Å, Ge–Ge 3.13 Å and Zn–Zn 3.13 Å.", "Formation energy: −0.477 eV per atom, from hcp Zn (space group P6_3/mmc), Ge (space group Fd-3m) and N₂ molecules.", "Magnetism: no moments survive from a start with parallel spins.", "Band gap (LDA): 2.06 eV, direct, at Γ."]}, "run_times": {"this_calculation": ["LDA single point, 2 runs (16 atoms): 9 s (54 k-points, spin-polarised) and 14 s (200 k-points) on 4 vCPUs (AMD EPYC).", "LDA relaxation (16 atoms, 54 k-points, 5 steps): 9 s on 4 vCPUs (AMD EPYC).", "LDA single point with band energies, 2 runs (16 atoms, 54 k-points): 6 s (bands at 4 k-points) and 16 s (bands at 93 k-points) on 4 vCPUs (AMD EPYC).", "Together these used 3.6 vCPU-minutes."]}}